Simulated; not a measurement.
{"formula": "Cd3In", "space_group": "Pm-3m", "property": "electric field gradients and quadrupole couplings", "method": {"name": "r²SCAN", "program": "dft", "known_error": "In our tests on 74 crystals, 83 quadrupole couplings of various elements lay typically 10% from the measured ones, and within 25% four times in five, though small ones can be far off."}, "notes": ["The gradients are for atoms at rest. Vzz is the tensor's principal value of largest size.", "Spin–orbit coupling is left out, which can move the gradients at and beside In. In our tests it moved some heavy elements' by next to nothing, and Bi's in Bi₂Se₃ by over half."], "caution": "Some of these results are doubtful; see the notes after them.", "values": {"sites": {"Cd": {"Vzz_1e21_V_per_m2": 0.48, "asymmetry": 0.0, "Vzz_axis": "along ⟨100⟩"}, "In": {"Vzz_1e21_V_per_m2": 0.0}}}, "structure": {"cell": {"a": 4.497}, "sites": [["Cd", "3c", 0, 0.5, 0.5], ["In", "1a", 0, 0, 0]], "relaxed_in": "r²SCAN", "starting_structure": "a calculated one from the Materials Project"}, "ground_state": {"method": "r²SCAN", "program": "dft", "energy_above_hull_meV_per_atom": 27, "magnetic_order": "none"}, "notes_on_the_results": {"notes": ["At Cd, a coarser mesh of k-points changes the gradient by 7%.", "Among the atoms of Cd, Vzz lies along 3 different directions."]}, "run_times": {"this_property": ["r²SCAN single point with electric field gradients, 2 runs (4 atoms): 13 s (4,394 k-points) and 23 s (11,664 k-points) on 4 vCPUs (AMD EPYC)."]}}